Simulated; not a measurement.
{"formula": "TmRuGa3", "space_group": "Pm-3m", "property": "orbital make-up of the electronic states", "method": {"name": "r²SCAN, with Löwdin's projections of the states", "program": "our DFT code", "known_error": "In our tests on 61 crystals, our DFT code and VASP agreed within 0.05 eV on a centre and 1 point on a share nine times in ten, but another choice of orbitals often changes a share by 10 to 60% of itself, and typically moves a centre by 0.1 eV, or by 0.3 for an early metal's d and 0.7 for a metal's p."}, "notes": ["Our DFT code projects the states on free atoms' orbitals, made orthogonal by Löwdin's method, and our own script averages over energy, so counts and shares are approximate.", "A shell's centre is the mean energy of the middle 80% of its filled states, over all its element's atoms, and its marks are the means around their 10% and 90% points. Its count includes its share of the bonds, so a formally empty shell has one too.", "Energies are from the Fermi level, and states are counted down to −12 eV, or −17 for Tm 5d, Ga 4s and Ga 4p. A shell may have gaps between its marks, so its centre is a mean and needn't be a level. Weight in a distant band can pull a mark far out, and the centre too.", "Densities of states are of both spins, and are converged to about 5%, except beside narrow peaks and in dips. Those at the Fermi level are averaged over about 0.1 eV, so beside a steep edge they take in its tail.", "The rest of the states lies in shells that aren't named, such as most elements' outer s, or in no orbital, as between the atoms. Most metals' empty p shells aren't projected on, so their neighbours' counts and shares take in part of that weight.", "The d shell of Tm is wide enough to take in part of the neighbours' states, so its weight in the filled states and at the Fermi level can be too high.", "The remaining notes are on the crystal's structure and ground state.", "Tm is calculated as trivalent, with its 4f electrons held in the core, so their moment and levels are left out. Its PAW file is pslibrary's, regenerated with an added f projector that was set by agreement with VASP."], "values": {"filled_shells": {"Tm 5d": {"electrons_per_atom": 2.3, "centre_eV": -2.85, "lower_mark_eV": -7.0, "upper_mark_eV": -0.5}, "Ru 4d": {"electrons_per_atom": 7.4, "centre_eV": -2.17, "lower_mark_eV": -4.6, "upper_mark_eV": -0.8}, "Ga 4s": {"electrons_per_atom": 1.0, "centre_eV": -6.75, "lower_mark_eV": -9.5, "upper_mark_eV": -2.8}, "Ga 4p": {"electrons_per_atom": 2.0, "centre_eV": -3.37, "lower_mark_eV": -7.8, "upper_mark_eV": -0.8}}, "states_at_the_fermi_level_per_eV_per_atom": 0.3, "mean_states_per_eV_per_atom_in_ranges_from_the_fermi_level": {"−1.5 to 0 eV": 0.61, "−0.3 to 0 eV": 0.46, "0 to 0.3 eV": 0.25, "0 to 1.5 eV": 0.35}, "shares_at_the_fermi_level_percent": {"Ru 4d": 36, "Ga 4p": 33, "Tm 5d": 20, "Ga 4s": 7, "the rest": 3}, "states_at_the_fermi_level_per_eV_per_atom_of_its_element": {"Tm 5d": 0.3, "Ru 4d": 0.55, "Ga 4s": 0.034, "Ga 4p": 0.17}}, "structure": {"cell": {"a": 6.331}, "sites": [["Tm", "3c", 0, 0.5, 0.5], ["Ru", "3d", 0.5, 0, 0], ["Ga", "1b", 0.5, 0.5, 0.5], ["Ga", "8g", 0.2119, 0.2119, 0.2119]], "relaxed_in": "r²SCAN", "starting_structure": "a measured one from the Crystallography Open Database"}, "ground_state": {"method": "r²SCAN", "program": "our DFT code", "energy_above_hull_meV_per_atom": 0, "magnetic_order_without_4f_moments": "none"}, "notes_on_the_results": {"notes": ["Within 1.5 eV of the Fermi level the density of states, per eV and atom and averaged over about 0.1 eV, is highest (1.02) at the lower end of that range. Within 1.5 eV of the Fermi level it is lowest (0.24) at +0.90 eV."]}, "run_times": {"this_property": ["Our DFT code, r²SCAN single point with density of states (15 atoms, 6×6×6 k-mesh, 11×11×11 k-mesh for the density of states): 18 s on 16 vCPUs (AMD EPYC)."]}}